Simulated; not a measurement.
{"title": "Selective deposition: the packing of a layer of tBuCOOH [pivalic acid] on amorphous SiO₂ with 4.1 OH per nm²", "series": [{"series": "Selective deposition: a layer of tBuCOOH [pivalic acid] on each surface", "what_changes": "the surface"}, {"series": "Selective deposition: a layer of each inhibitor on amorphous SiO₂ with 4.1 OH per nm²", "what_changes": "the inhibitor"}], "layer": "a layer of C₅H₉O₂ from tBuCOOH, held by O–Si bonds, in place of some of the face's OH", "equation": "tBuCOOH + OH* → C₅H₉O₂* + H₂O", "notation": "A star marks what is bound to the surface.", "method": {"slab": "The slab was cut from a glass that the learned potential PET-MAD-S 1.6 quenched from the melt, and that r²SCAN+rVV10 relaxed to zero stress. Its lower part is held, and the cut bonds there are capped with H or OH. That potential chose which silanols to condense, and annealed the top, and r²SCAN+rVV10 then chose among several forms. For this record DFT relaxed all but the 34 held atoms of the slab's 101 (Si₂₉H₁₂O₆₀), in a periodic cell of 12.05 by 12.04 Å at 91° (1.45 nm²) that is 30 Å high.", "dft": "Plane-wave PAW DFT, with a cutoff of 540 eV (around which the plane waves fade out), the Γ point alone, Gaussian smearing of 0.01 eV and a dipole correction. Each gas is one molecule in a box, at the same cutoff. Structures were converged on r²SCAN+rVV10's own forces, nearly always to 0.04 eV/Å, and to 0.1 unless a doubt says otherwise, by our optimiser, in which a learned potential only chooses the next point. Each energy is then a single point with a search for lower electronic states, magnetic ones included. The values in HSE06-D3(BJ), optB88-vdW, rev-vdW-DF2 and ωB97M-V are such single points on r²SCAN+rVV10's structures, and not those methods' own minima or saddles.", "form": "Its form is the product of a first reaction on the clean face: condensation of its O–H with the face's O–H group. Our rule on r²SCAN+rVV10's rates picked it as the likeliest to last, of the forms that were calculated.", "search": "Molecules were added one at a time, from 405 starts in all, which the potential PET-MAD (PET-MAD-S 1.6, learned from r²SCAN without spin), with D3(BJ) added, relaxed and ranked. In that search each took the lowest site that was left, and the earlier ones kept theirs, though DFT may have preferred other sites at each coverage. The best were also annealed from 450 K with a second learned potential. At each listed coverage DFT took a few steps from the best few of each search, and relaxed the lowest. A lower packing may exist.", "lower_forms": "In r²SCAN+rVV10, the search for a precursor's reactions on this layer found the cell with 4 molecules 0.10 eV lower and the layer with a hole 0.11 eV lower. In r²SCAN+rVV10, a start from the packing of an inhibitor with other tails found the cell with 5 molecules 0.76 eV lower. DFT relaxed each such form, in which molecules or protons have moved, and perhaps some of the face's own atoms and bonds. The energies below are the lowest forms', but the structures, their other properties and the run times are the first search's."}, "known_errors": ["This method's transition states missed our check against measurements: r²SCAN+rVV10 put 18 of 19, mostly of small molecules on silicon and metals, lower against the gas than experiments do, and was off by 0.38 eV on average (76% of their mean size, or 3.7 decades in a rate at 250 °C), and rev-vdW-DF2 by 0.30 eV (59%). A second check judged r²SCAN+rVV10's mean errors by pass marks that we fixed beforehand. Its measurements are mostly of small molecules, and its desorptions mostly of weakly bound ones, near 200 K. The 55 free-energy barriers to desorption from metals were 22% off, mostly too high, which passes, but is no better than guessing one value for all (rev-vdW-DF2 was 30% off, mostly too low, and misses). Without Au and Ag r²SCAN+rVV10's error is 32%, which would miss. The 31 on bare oxides and graphite were 18% off, which passes (rev-vdW-DF2 was 29% off, and misses). The 20 prefactors of desorption were 1.5 decades off, mostly too high, which only just passes, but is no better than guessing one value for all. The 16 free-energy barriers to a first reaction on metals were 26% off, mostly too low, which misses (rev-vdW-DF2 was 26% off, mostly too low, and misses). The 14 free-energy barriers to a layer's decomposition on metals were 51% off, mostly too high, which misses, and is no better than guessing one value for all (rev-vdW-DF2 was 50% off, and misses). The worst was four times too high, in a perfect layer that left its fragments no free site, and 3 more layers gave no value. The 10 chances that a precursor reacts at a collision were 4.2 decades off, too high in 8, which misses, and is no better than guessing one value for all (rev-vdW-DF2 was 4.0 decades off, too high in 8, and misses). About half of those references are our estimates from the dose that saturates a face, whereas the calculation is for its best site. The 12 chances that H₂ or CH₄ reacts at a collision with a metal were 1.6 decades off, too high in 12, which passes (rev-vdW-DF2 was 1.0 decades off, too high in 10, and passes). The 43 full layers' densities were 27% off, which misses. On metals the outcome was right for 42 of 43 molecules that react on heating, and 18 of 27 that leave whole, which misses. Another 5 of its slowest cases hadn't ended. No rate was checked for a precursor of Mo, Ru or Hf, on a native oxide, or for any precursor on a layer.", "Of 30 random early layers that were searched again, twice as hard and from another seed, 28 (nine on conductors) were compared in r²SCAN+rVV10, as the other two had since been given another form. The full layer's count changed in 10 (36%), by one molecule in seven and by two in three, so its density is rough. At the same coverage the mean energy of adding moved by 0.05 eV on average (4% of its mean size), either way. The first molecule's moved by over 0.1 eV in five, and by 0.69 eV (32%) at most.", "This is one patch of 1.5 nm² of one glass, whose sites differ from each other and from other patches'. It has strained small rings, and hollows about 5 Å deep.", "Every molecule takes one form, that of the first on the clean face, and counts only if it lies about as close to the face as that. Later reactions, such as further bonds to the face or cross-links, are left out, as are the barriers to adding each molecule. The cell holds a whole number of molecules, so the density comes in steps of 0.69 per nm². A real layer has disorder and gaps that so small a cell can't show.", "Energies are electronic ones, extrapolated to no smearing, with no zero-point, thermal or entropy terms and no spin–orbit coupling. They hold for this slab and coverage, and the slab's size wasn't varied for this case.", "These are calculated steps on ideal slabs, and no forecast of whether or where a film grows, even where the methods agree. A rule that we built on such steps called 22 of 50 published cases of selective deposition rightly (44%), where always saying “no selectivity” gets 25.", "The SiO₂ slab isn't in its lowest form. The values here count from the slab as it was prepared, unless they say otherwise."], "coverages": {"about": "An energy of adding is the equation's, for each molecule that was added since the row before, and is negative where that is favourable. Heights are those of each molecule's top atom above the clean face's four highest heavy atoms. The hidden share and the widest opening (a circle's diameter) are of the molecules' van der Waals spheres, seen from straight above. The spacing is the mean distance to the nearest molecule's foot. Charges are Bader's, for each molecule's largest fragment. All but the energies are r²SCAN+rVV10's.", "in_order": [{"molecules": 0, "per_nm2": 0.0, "protons_on_the_face": {"O–H": 6}, "dipole_e_Å": -0.49, "levels_from_the_vacuum_eV": {"highest_filled": -8.16, "lowest_empty": -1.93}}, {"molecules": 1, "per_nm2": 0.7, "energy_of_adding_eV": {"r²SCAN+rVV10": -0.32, "rev-vdW-DF2": -0.27, "optB88-vdW": -0.41, "HSE06-D3(BJ)": -0.35, "ωB97M-V": -0.37}, "bonds_to_the_face": {"O–Si": {"for_each_molecule": 1.0, "mean_Å": 1.65}}, "hydrogen_bonds": {"the face's O–H to its O": {"for_each_molecule": 1.0, "mean_Å": 1.87}}, "heights_Å": [3.3], "spacing_Å": 12.0, "hidden_share": 0.21, "widest_opening_Å": 10.6, "charge_e": -0.82, "protons_on_the_face": {"O–H": 5}, "dipole_e_Å": -0.46, "levels_from_the_vacuum_eV": {"highest_filled": -7.57, "lowest_empty": -1.85}}, {"molecules": 2, "per_nm2": 1.4, "bonds_to_the_face": {"O–Si": {"for_each_molecule": 1.0, "mean_Å": 1.66}}, "hydrogen_bonds": {"the face's O–H to its O": {"for_each_molecule": 1.5, "mean_Å": 1.79}}, "heights_Å": [2.5, 3.0], "spacing_Å": 6.3, "hidden_share": 0.44, "widest_opening_Å": 6.0, "charge_e": -0.82, "protons_on_the_face": {"O–H": 4}, "dipole_e_Å": 0.07, "levels_from_the_vacuum_eV": {"highest_filled": -6.78, "lowest_empty": -1.63}}, {"molecules": 3, "per_nm2": 2.1, "bonds_to_the_face": {"O–Si": {"for_each_molecule": 1.0, "mean_Å": 1.64}}, "hydrogen_bonds": {"the face's O–H to its O": {"for_each_molecule": 0.7, "mean_Å": 2.01}}, "heights_Å": [3.0, 3.4, 4.6], "spacing_Å": 3.9, "hidden_share": 0.6, "widest_opening_Å": 6.0, "charge_e": -0.83, "protons_on_the_face": {"O–H": 3}, "dipole_e_Å": -0.26, "levels_from_the_vacuum_eV": {"highest_filled": -6.75, "lowest_empty": -1.6}}, {"molecules": 4, "per_nm2": 2.8, "is": "the full layer", "energy_of_adding": "In r²SCAN+rVV10 it's +0.12 eV between the first search's packings, and +0.02 between the lowest forms found. What lowered one of the two cells may lower the other too, so it probably lies between those.", "bonds_to_the_face": {"O–Si": {"for_each_molecule": 1.0, "mean_Å": 1.65}}, "hydrogen_bonds": {"the face's O–H to its O": {"for_each_molecule": 0.2, "mean_Å": 1.72}}, "heights_Å": [3.4, 3.7, 3.8, 4.8], "spacing_Å": 3.9, "hidden_share": 0.78, "widest_opening_Å": 2.5, "charge_e": -0.83, "protons_on_the_face": {"O–H": 2}, "dipole_e_Å": 0.23, "levels_from_the_vacuum_eV": {"highest_filled": -6.45, "lowest_empty": -1.15}}, {"molecules": 5, "per_nm2": 3.4, "is": "one more than the full layer", "bonds_to_the_face": {"O–Si": {"for_each_molecule": 1.0, "mean_Å": 1.64}}, "heights_Å": [2.8, 3.2, 3.8, 3.8, 4.5], "spacing_Å": 3.2, "hidden_share": 0.93, "widest_opening_Å": 1.1, "charge_e": -0.84, "protons_on_the_face": {"O–H": 1}, "dipole_e_Å": 0.12, "levels_from_the_vacuum_eV": {"highest_filled": -6.34, "lowest_empty": -1.22}}]}, "full_layer": {"criterion": "By our own criterion the layer is full once further molecules would each gain over 0.7 eV less than the first, on average. That includes 0.2 eV, as its first molecule lies deeper than in the separate calculation on the clean face. The rest is the least limit that we use.", "molecules": 4, "per_nm2": 2.8, "count_by_each_method_among_the_listed_coverages": {"r²SCAN+rVV10": 4, "rev-vdW-DF2": 4, "optB88-vdW": 4, "HSE06-D3(BJ)": 4, "ωB97M-V": 4}}, "values": [{"quantity": "the energy of adding the first molecule", "eV": {"r²SCAN+rVV10": -0.32, "rev-vdW-DF2": -0.27, "optB88-vdW": -0.41, "HSE06-D3(BJ)": -0.35, "ωB97M-V": -0.37}, "agreement": "The slab's 5 methods with dispersion agree on the sign, and span 0.14 eV, or 44% of r²SCAN+rVV10's value."}, {"quantity": "the mean energy of adding a molecule, up to the full layer", "eV": {"r²SCAN+rVV10": -0.07, "rev-vdW-DF2": -0.01, "optB88-vdW": -0.2, "HSE06-D3(BJ)": -0.09, "ωB97M-V": -0.15}, "agreement": "The slab's 5 methods with dispersion agree on the sign, and span 0.19 eV, or 271% of r²SCAN+rVV10's value."}], "structure": {"about": "The full layer as r²SCAN+rVV10 relaxed it, in Å, without the hydrogens on carbon. The vacuum lies along +z.", "cell_in_the_plane": [[12.05, 0.0], [-0.18, 12.04]], "molecules": ["C 11.74 0.53 18.67; C 12.14 -0.51 17.62; C 11.11 -1.65 17.60; C 13.54 -1.05 17.91; C 12.13 0.10 16.22; O 10.96 0.73 15.94; O 13.00 0.01 15.40", "C 4.77 7.28 16.15; C 5.86 7.14 17.21; C 5.28 6.62 18.52; C 6.54 8.50 17.45; C 6.99 6.22 16.75; O 7.18 6.26 15.41; O 7.69 5.56 17.48", "C 13.47 6.07 18.44; C 13.06 4.72 17.82; C 11.81 4.18 18.52; C 14.22 3.73 17.91; C 12.81 5.03 16.36; O 11.54 5.43 16.10; O 13.65 5.01 15.50", "C 8.21 2.81 19.69; C 7.37 2.30 18.52; C 5.92 2.78 18.64; C 7.40 0.76 18.46; C 8.01 2.75 17.23; O 7.16 2.77 16.17; O 9.18 3.01 17.10"], "atoms_of_the_face_that_they_are_bonded_to": "Si 10.24 0.70 14.46; Si 8.51 5.78 14.56; Si 7.32 1.92 14.78; Si 11.28 6.55 14.91"}, "run_times": ["search for a layer's packing with the learned potential PET-MAD and D3(BJ), 5 runs (117 to 181 atoms): 322 to 693 s each on 32 vCPUs (AMD EPYC, Intel Xeon).", "r²SCAN+rVV10 relaxation, with the learned potential PET-MAD choosing the steps, 3 runs (101 to 143 atoms): 21 to 153 s each on 16 vCPUs (AMD EPYC).", "r²SCAN+rVV10 single point, with a search for lower electronic states, 8 runs (101 to 171 atoms): 65 to 89 s each on 16 vCPUs (AMD EPYC, Intel Xeon).", "anneals by molecular dynamics, and relaxations with a learned potential, and not DFT, 5 runs (115 to 171 atoms): 119 to 197 s each on one shared H100.", "r²SCAN+rVV10 start of a relaxation, with the learned potential PET-MAD choosing the steps, 25 runs (115 to 171 atoms): 44 to 125 s each on 16 vCPUs (AMD EPYC, Intel Xeon).", "r²SCAN+rVV10 relaxation of a molecule in the DFT code, with the learned potential PET-MAD choosing the steps, 2 runs (3 to 17 atoms): 28 to 61 s each on 8 vCPUs (AMD EPYC, Intel Xeon).", "r²SCAN+rVV10 single point of a molecule in the DFT code, with a search for lower electronic states, 2 runs (3 to 17 atoms): 21 to 29 s each on 8 vCPUs (AMD EPYC).", "search for a layer's weakest molecule with the learned potential PET-MAD and D3(BJ) (165 atoms): 180 s on 16 vCPUs (AMD EPYC).", "rev-vdW-DF2 single point, with a search for lower electronic states, 7 runs (101 to 171 atoms): 34 to 80 s each on 16 vCPUs (AMD EPYC, Intel Xeon).", "optB88-vdW single point, with a search for lower electronic states, 7 runs (101 to 171 atoms): 57 to 77 s each on 16 vCPUs (AMD EPYC, Intel Xeon).", "HSE06-D3(BJ) single point, with a search for lower electronic states, 7 runs (101 to 171 atoms): 15 to 22 s each on one H200.", "ωB97M-V single point, with a search for lower electronic states, 7 runs (101 to 171 atoms): 29 to 37 s each on one H200.", "rev-vdW-DF2 single point of a molecule in the DFT code, with a search for lower electronic states, 2 runs (3 to 17 atoms): 23 to 24 s each on 8 vCPUs (AMD EPYC, Intel Xeon).", "optB88-vdW single point of a molecule in the DFT code, with a search for lower electronic states, 2 runs (3 to 17 atoms): 23 to 24 s each on 8 vCPUs (AMD EPYC, Intel Xeon).", "HSE06-D3(BJ) single point of a molecule in the DFT code, with a search for lower electronic states, 2 runs (3 to 17 atoms): 21 to 43 s each on 8 vCPUs (AMD EPYC).", "ωB97M-V single point of a molecule in the DFT code, with a search for lower electronic states, 2 runs (3 to 17 atoms): 68 to 82 s each on 8 vCPUs (AMD EPYC)."]}